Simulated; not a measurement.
{"formula": "NbMo4Cr", "space_group": "P4/mmm", "property": "optical response and colour of a metal", "method": {"name": "r²SCAN", "program": "our DFT code", "known_error": "In our tests on 21 metals, its reflectance near 633 nm missed the measured one by 4 percentage points in the median, but by 19 to 28 in copper, TiN and AuAl₂, and in an earlier test by 38 in VN."}, "notes": ["The spectrum is that of independent particles, without local fields or spin–orbit coupling. The free electrons' damping isn't calculated, but taken as 0.1 eV. The transitions between bands are smeared by 0.1 eV, and their lifetimes, which would smooth peaks and dips, are left out.", "A reflectance is a flat surface's at normal incidence, and the colour is that of its mirror reflection in daylight. They and ε are means over polarisations. The film is free-standing and has that mean ε, and the sunlight is AM1.5G. The sphere is far smaller than the wavelength, and a value for a range is a mean over photon energy. The dip is the lowest clear local minimum from 390 to 750 nm, and its place is only rough.", "These are the figures of the magnetic order that is given, and can change much with that order. The plasma energy and colour can be far off if the moments are false.", "The lowest plasmon is taken as the first energy at which ε₁ rises through zero with an ε₂ under 2, or under 5 if that zero is sharp. The strongest peak of energy loss can lie far higher. Over 8 eV ε₁ often grazes zero, so the plasmon can be many eV wide, and another zero could have counted. Its energy hasn't been tested against measurement.", "The remaining notes are on the crystal's structure and ground state.", "r²SCAN puts the magnetic metals Cr, Fe and Co too low in energy beside many of their compounds, so one that has been made can seem unstable, most of all where that element is among its competing phases.", "r²SCAN can give a metal moments that are too large, or that the real one lacks, and can choose the wrong order."], "caution": "The crystal's structure or ground state is in some doubt; see the notes after the results.", "values": {"unscreened_plasma_energy_of_free_electrons_eV": 6.02, "least_unscreened_plasma_energy_over_polarisations_eV": 5.53, "polarisation_of_plasmon_and_onset": "across c", "lowest_plasmon_eV": 11.07, "interband_onset_eV": null, "reflectance_percent": {"450 nm": 57, "550 nm": 61, "633 nm": 62, "650 nm": 63}, "permittivity_at_633_nm": {"ε1": -2.4, "ε2": 32}, "dip_in_reflectance": {"wavelength_nm": 400, "reflectance_percent": 56}, "interband_ε2": {"0.5 eV": 50, "0.75 eV": 41, "1 eV": 48, "1.25 eV": 64, "1.5 eV": 42, "2 eV": 31, "3 eV": 24, "5 eV": 19}, "plasmonic_quality_−ε1/ε2_at_633_nm": 0.08, "colour_CIELAB": {"L*": 82, "a*": 0, "b*": 3, "C*": 3}, "sunlight_absorbed_by_an_opaque_piece_percent": 34, "daylight_through_a_10_nm_film_percent": 14, "width_of_hyperbolic_range_eV": 0.0, "absorption_of_a_small_sphere_in_water_um2_per_um3": {"400 to 700 nm": 9.5, "700 to 1350 nm": 3.0}, "mean_interband_ε2_from_800_to_2500_nm": 50}, "structure": {"cell": {"a": 3.138, "c": 9.406}, "sites": [["Nb", "1a", 0, 0, 0], ["Mo", "2g", 0, 0, 0.3395], ["Mo", "2h", 0.5, 0.5, 0.1765], ["Cr", "1d", 0.5, 0.5, 0.5]], "relaxed_in": "r²SCAN", "starting_structure": "a calculated one from the Alexandria database"}, "ground_state": {"method": "r²SCAN", "program": "our DFT code", "energy_above_hull_meV_per_atom": 97, "magnetic_order": "ferromagnetic", "kind_of_order_is_decided_in_this_method": false}, "repeats": [{"of": "a metal's optical spectrum", "report": ["Where the record gives no value, any figure that this repeat has for it isn't a value either.", "Optical spectrum by independent particles, in VASP with r²SCAN, on the structure that r²SCAN relaxed in our DFT code, without local fields or spin–orbit coupling. It takes from our DFT code what the highest bands add to ε₁. The free electrons' damping isn't calculated, but taken as 0.1 eV. VASP smears the transitions by 0.21 eV, against 0.1 in our DFT code, so more of the lowest ones' absorption can show at 0.5 eV. VASP's usual k-meshes left some of the spectrum's values unsettled, so they are all from a denser run.", "Its atoms' moments differ from our DFT code's by up to 1.5 μB, so it may be in another magnetic state. Its values are judged all the same.", "The free electrons' plasma energy is 6.05 eV (6.4 across c and 5.3 along c). The plasmon is given for light polarised across c, where the crystal conducts best. That polarisation's ε₁ first rises through zero at 0.99 eV, but with an ε₂ of 53 that is too damped to count as a plasmon. The lowest zero that is sharp, or has little loss, is the plasmon at 11.06 eV.", "The transitions between bands give a mean ε₂ of 61 at 0.5 eV, 50 at 1 eV, 31 at 2 eV, 24 at 3 eV and 19 at 5 eV. Up to 8 eV, it has a peak of 57 at 1.2 eV. For light polarised across c, their ε₂ is already over 1 at 0.3 eV, the lowest energy that is looked at, so no onset is given. A clear window, in which it stays under 1 just above the plasmon, is looked for only where the plasmon lies under 5 eV.", "At 633 nm (1.96 eV) the mean ε is −2.7 + 32i, so that −ε₁/ε₂ is 0.08, and a flat surface reflects 62%, as a mean over polarisations.", "It reflects 58% at 450 nm, 60% at 550 nm and 63% at 650 nm, with a dip to 56% at 394 nm. In daylight that is a lightness L* of 82, with a* = 0 (red is positive and green negative) and b* = 3 (yellow is positive and blue negative), for a chroma of 3.", "An opaque piece absorbs 34% of sunlight (AM1.5G), and a free film 10 nm thick, with its ε averaged over directions, would pass 14% of daylight.", "A sphere of it in water, far smaller than the wavelength, has a cross-section for absorption, in μm² for each μm³, of 9.5 from 400 to 700 nm and 3.1 from 700 to 1350 nm, as means over photon energy. It has no strong, clear peak between 0.5 and 5 eV, but rises to 24 by 5 eV. The sphere's plasmon needs ε₁ near −3.5 and a small ε₂.", "From 800 to 2500 nm the transitions between bands give a mean ε₂ of 49. Within that range their ε₂ is 61 at 0.5 eV, 42 at 0.75 eV, 50 at 1 eV, 56 at 1.25 eV and 43 at 1.5 eV.", "From 2.62 eV to 3.03 eV, ε₁ is negative for one polarisation and positive for another, and that is the widest of several such stretches. But to count as hyperbolic it has to be larger in size than ε₂ in both, and no such range is 0.05 eV wide. Within that stretch it comes nearest at 2.77 eV, where ε is −1.3 + 26i across c and 1.2 + 24i along c.", "These values are from the mean of the spectra on several k-meshes, whose plasma energies are 6.0, 6.0 and 6.1 eV."]}], "notes_on_the_results": {"notes": ["The free electrons' plasma energy is 6.02 eV (6.2 across c and 5.5 along c). The plasmon is given for light polarised across c, where the crystal conducts best. That polarisation's ε₁ first rises through zero at 0.93 eV, but with an ε₂ of 50 that is too damped to count as a plasmon. The lowest zero that is sharp, or has little loss, is the plasmon at 11.07 eV.", "Up to 8 eV, the mean ε₂ of the transitions between bands has a local peak of 68 at 1.2 eV. For light polarised across c, the ε₂ of the transitions between bands is already over 1 at 0.3 eV, the lowest energy that is looked at, so no onset is given. A clear window, in which it stays under 1 just above the plasmon, is looked for only where the plasmon lies under 5 eV.", "The absorption of a small sphere of it in water has no strong, clear peak between 0.5 and 5 eV, but rises to 24 μm² per μm³ by 5 eV. The sphere's plasmon needs ε₁ near −3.5 and a small ε₂.", "From 2.65 eV to 3.01 eV, ε₁ is negative for one polarisation and positive for another. But to count as hyperbolic it has to be larger in size than ε₂ in both, and no such range is 0.05 eV wide. Within that stretch it comes nearest at 2.84 eV, where ε is −1.5 + 25i across c and 2.5 + 24i along c.", "The remaining notes are on the crystal's structure and ground state.", "The magnetic order is undecided, since the lowest states are too close to rank with confidence."]}, "run_times": {"this_property": ["Our DFT code, r²SCAN single point with independent-particle optics (6 atoms, 968 k-points, 484-point k-mesh for the optics, 103 bands, k·p interpolation between the k-points, spin-polarised): 1.9 min on 4 vCPUs (AMD EPYC)."]}}